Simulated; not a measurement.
{"formula": "Mg2AuAl", "space_group": "P6_3/mmc", "property": "surface energy and work function", "of": {"face": "(1 0 -1 1)", "termination": "Mg, with MgAl at 0.58 Å beneath it as cut"}, "method": {"name": "r²SCAN on a slab", "program": "dft", "known_error": "In our r²SCAN tests, work functions were 0.2 eV too low on average and up to 0.7 (37 faces of 16 crystals), and five elements' mean surface energies within 21% of measurement; compounds' are untested."}, "notes": ["The surface stress is rough: in our test on one face of a metal, it went from 0.8 to 1.9 N/m with the mesh and the thickness.", "The cut breaks 14.3 Mg–Al (2.96 Å), 14.3 Mg–Au (2.96 Å), 11.9 Mg–Mg (2.88 to 2.94 Å) and 4.8 Au–Al (2.59 Å) bonds per nm², for the two new faces together.", "The slab is bare and stoichiometric. A learned potential (PET-OMat) chose its cut and starting positions, from which r²SCAN relaxed it, with its middle held. A reconstruction may have been missed, and no other thickness was tried.", "The values leave out spin–orbit coupling."], "caution": "Some of these results are doubtful; see the notes after them.", "values": {"surface_energy_J_per_m2": 1.03, "work_function_eV": 3.48, "tensile_surface_stress_averaged_over_directions_N_per_m": 1.1, "outer_atoms_move_out_from_slab_middle_A": {"Mg": -0.02}}, "structure": {"cell": {"a": 4.483, "c": 8.525}, "sites": [["Mg", "4f", "1/3", "2/3", 0.5813], ["Au", "2c", "1/3", "2/3", 0.25], ["Al", "2b", 0, 0, 0.25]], "relaxed_in": "r²SCAN", "starting_structure": "a calculated one from the Alexandria database", "slab": {"atoms": 24, "thickness_A": 10.6, "surface_cell": {"a": 4.48, "b": 9.63, "gamma": 76.5}}}, "ground_state": {"method": "r²SCAN", "program": "dft", "energy_above_hull_meV_per_atom": 8, "magnetic_order": "none"}, "notes_on_the_results": {"notes": ["The final run, on a finer mesh than the relaxation's, leaves forces of up to 0.09 eV/Å, so the moves are rough."]}, "run_times": {"this_property": ["The learned potential PET-OMat, first guess at the structure, which DFT may not use (8 atoms): 9 s on 4 vCPUs (AMD EPYC).", "The learned potential PET-OMat, screening and relaxations of candidate slabs, 3 runs (at most 112 atoms): from 40 s (1 face) to 3.9 min (13 faces) on 16 vCPUs, summing to 6.1 min.", "r²SCAN relaxation in a fixed cell, 4 runs (cell with vacuum): from 8 s (16 atoms, 81 k-points, 5 steps) to 56 s (48 atoms, 25 k-points, 6 steps) on 16 vCPUs (AMD EPYC), summing to 1.9 min.", "r²SCAN single point, 5 runs: from 6 s (16 atoms, 169 k-points, cell with vacuum) to 43 s (48 atoms, 49 k-points, cell with vacuum) on 16 vCPUs (AMD EPYC), summing to 2.1 min.", "r²SCAN single point, 3 runs (8 atoms): from 18 s (1,352 k-points) to 59 s (1,547 k-points) on 4 vCPUs (AMD EPYC), summing to 2.2 min.", "Together these used 2.8 vCPU-hours.", "These runs were for 4 cuts of its faces together."]}}